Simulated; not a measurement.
{"formula": "Ca3SiN3F", "space_group": "C2/c", "property": "Seebeck coefficient against doping and temperature", "of": {"carriers": "holes"}, "method": {"name": "Boltzmann equation at a constant relaxation time, on r²SCAN's bands with spin–orbit coupling", "program": "The DFT code and BoltzTraP2 26.3.1", "known_error": "In our only tests with gaps over 1 eV in r²SCAN, on three oxides and TiCoSb, whose gaps reach 2.2 eV, it fell short of all 14 measured coefficients, typically by a third. Our checks add no k-points between the lines that a note describes, so a value can occasionally be off by several times what they show, above all where many bands cross near an edge, as in a supercell."}, "notes": ["Each mass is that of one parabolic band with as many holes and the same conductivity or Seebeck coefficient.", "The values without an axis are for grains of all orientations side by side. In so low a symmetry the axes are the conductivity's principal ones, which are found anew at each doping and temperature.", "While one sign of carrier conducts, the coefficient depends on how the relaxation time changes with energy, and not on its length. The second set of values has scattering in proportion to the density of states, which in doped crystals missed measurements by more, nearly always falling short, and sometimes had the wrong sign.", "Doping only moves the Fermi level in the static crystal's bands, which is crude at 10²¹ per cm³. Phonon drag and polarons are left out, and whether the crystal can be so doped or so heated isn't calculated.", "The remaining notes are on the crystal's structure and ground state.", "The gap in r²SCAN is typically 20 to 30% too narrow, by our tests."], "caution": "Some of these results are doubtful; see the notes after them.", "values": {"net_doping_per_cm3": [1e+18, 1e+19, 1e+20, 1e+21], "seebeck_coefficient_microvolt_per_K": {"300 K": [692, 494, 300, 129], "600 K": [778, 579, 381, 188], "900 K": [815, 616, 418, 221]}, "seebeck_coefficient_with_scattering_by_density_of_states_microvolt_per_K": {"300 K": [608, 410, 215, 54], "600 K": [734, 535, 339, 164], "900 K": [806, 608, 411, 225]}, "seebeck_coefficient_by_axis_microvolt_per_K": {"best conducting": {"300 K": [707, 509, 315, 142], "600 K": [789, 590, 392, 198], "900 K": [823, 624, 426, 229]}, "second": {"300 K": [null, null, null, null], "600 K": [null, null, null, null], "900 K": [null, null, null, null]}, "third": {"300 K": [null, null, 257, 77], "600 K": [734, 536, 338, 145], "900 K": [782, 584, 385, 191]}}, "conductivity_over_relaxation_time_1e18_per_ohm_m_s": {"300 K": [0.0071, 0.07, 0.67, 5.0], "600 K": [0.0039, 0.039, 0.39, 3.4], "900 K": [0.0029, 0.029, 0.29, 2.7]}, "conductivity_over_relaxation_time_by_axis_1e18_per_ohm_m_s": {"best conducting": {"300 K": [0.013, 0.13, 1.2, 9.8], "600 K": [0.0079, 0.079, 0.78, 7.0], "900 K": [0.0061, 0.061, 0.61, 5.7]}, "second": {"300 K": [0.0043, 0.042, null, null], "600 K": [null, null, null, null], "900 K": [null, null, null, null]}, "third": {"300 K": [0.0042, 0.042, 0.39, 2.2], "600 K": [0.0017, 0.017, 0.16, 1.2], "900 K": [0.001, 0.01, 0.1, 0.86]}}, "fermi_level_below_the_valence_band_top_eV": {"300 K": [-0.15, -0.09, -0.03, 0.05], "600 K": [-0.37, -0.25, -0.13, 0.0], "900 K": [-0.6, -0.42, -0.24, -0.05]}, "conductivity_mass_in_electron_masses": {"300 K": [4.0, 4.0, 4.2, 5.6], "600 K": [7.2, 7.2, 7.3, 8.4], "900 K": [9.7, 9.7, 9.7, 11]}, "seebeck_mass_in_electron_masses": {"300 K": [4.7, 4.7, 4.7, 4.9], "600 K": [4.5, 4.5, 4.5, 4.3], "900 K": [4.0, 4.0, 4.0, 3.8]}, "highest_power_factor_over_relaxation_time_1e10_W_per_m_K2_s": {"300 K": 9.0, "600 K": 12, "900 K": 13}, "doping_at_that_power_factor_per_cm3": {"300 K": 5e+20, "600 K": 1e+21, "900 K": 1e+21}, "seebeck_coefficient_at_that_power_factor_microvolt_per_K": {"300 K": 171, "600 K": 188, "900 K": 221}, "gap_of_these_bands_eV": 2.97}, "structure": {"cell": {"a": 5.193, "b": 10.361, "c": 16.271, "beta": 91.38}, "sites": [["Ca", "8f", 0.2343, 0.0131, 0.312], ["Ca", "8f", 0.2355, 0.311, 0.8725], ["Ca", "8f", 0.2433, 0.3954, 0.4757], ["Si", "8f", 0.2357, 0.305, 0.3107], ["N", "4e", 0, 0.23, 0.25], ["N", "4e", 0, 0.7963, 0.25], ["N", "8f", 0.1957, 0.4681, 0.3362], ["N", "8f", 0.2374, 0.293, 0.6023], ["F", "8f", 0.2342, 0.1055, 0.9735]], "relaxed_in": "r²SCAN", "starting_structure": "a guess, made by putting other elements into another crystal's structure, and relaxing or resizing it with learned potentials"}, "ground_state": {"method": "r²SCAN", "program": "dft", "energy_above_hull_meV_per_atom": 0, "magnetic_order": "none"}, "notes_on_the_results": {"notes": ["The bands have a gap of 2.97 eV, against a gap of 2.97 eV without spin–orbit coupling.", "The sums count the calculated bands' states within 1.2 eV of the band edges, with BoltzTraP2's limit on the Fermi function's argument (fd._FD_XMAX) set to 60. For the second set, our script finds the mean squared velocity at each energy in bins of 0.005 meV, on up to eight randomly shifted k-meshes.", "BoltzTraP2 interpolated the bands from 639 k-points that symmetry leaves distinct, and misses further points near the edges by about 2 meV. The crystal's lattice planes lie up to 16.3 Å apart, so each k-point near a band edge was put on a line of 16 across the zone, at right angles to those planes. As a check, the sums were repeated with lines of half as many, and with a Fourier series that is smoother from one line to the next, each time with other random shifts. That changes the given tables of Seebeck coefficients and conductivities by 5% or less, with a coefficient's size taken as at least 86 μV/K and at most 500. Any that it changes by over 5%, or doesn't give, is null, as is an axis's coefficient wherever its conductivity is. So is any mass or power factor that rests on one, or itself changes by over 10%, or whose best doping isn't settled.", "The highest power factor is sought among the dopings of 10¹⁷ to 10²¹ per cm³ that give the coefficient the carriers' own sign, and leave the Fermi level within 0.5 eV of the gap. At 600 and 900 K it is still rising at one of those limits."]}, "run_times": {"this_property": ["r²SCAN+SOC single point with band energies, 3 runs (32 atoms, 24 k-points): from 31 s (bands at 45 k-points) to 2.5 min (bands at 94 k-points) on 16 vCPUs, summing to 4.1 min.", "r²SCAN+SOC single point with band energies, 3 runs (32 atoms, 24 k-points, bands at 168 k-points): 6.4 to 7.5 min each on 16 vCPUs (Intel Xeon), summing to 21 min.", "BoltzTraP2, band interpolation and Boltzmann transport, 3 runs (32 atoms, 25 bands): from 19 s (323 irreducible k-points) to 43 s (639 irreducible k-points) on 4 vCPUs (Intel Xeon), summing to 1.7 min.", "Together these used 6.7 vCPU-hours."]}}